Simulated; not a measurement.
{"formula": "La2ZnGe2", "space_group": "C2/m", "property": "band gap", "method": {"name": "HSE06, without phonons or spin–orbit coupling", "program": "dft", "known_error": "In our tests HSE06 closed several narrow gaps, of up to 0.3 eV, and an optical one of 0.75 eV. A zero can also be false where the real crystal has a lower symmetry."}, "caution": "The crystal's structure or ground state is in some doubt; see the notes after the results.", "values": {"band_gap_eV": 0.0}, "structure": {"cell": {"a": 11.382, "b": 4.298, "c": 10.927, "beta": 111.41}, "sites": [["La", "4i", 0.0888, 0, 0.4123], ["La", "4i", 0.3033, 0, 0.8538], ["Zn", "4i", 0.4255, 0, 0.1842], ["Ge", "4i", 0.0445, 0, 0.9117], ["Ge", "4i", 0.3419, 0, 0.3607]], "relaxed_in": "r²SCAN", "starting_structure": "a calculated one from the Alexandria database"}, "ground_state": {"method": "r²SCAN", "program": "dft", "energy_above_hull_meV_per_atom": 31, "band_gap_eV": 0.0, "magnetic_order": "ferromagnetic", "kind_of_order_is_decided_in_this_method": false}, "notes_on_the_results": {"notes": ["Neither spin has a gap at the Fermi level in HSE06.", "The remaining notes are on the crystal's structure and ground state.", "The magnetic order is undecided, since a rougher run with opposed spins, which are slight within the atomic spheres, ended near or below parallel spins and wasn't followed up. DFT often gives a metal weak moments that the real one lacks, so this one's may not be real."]}, "run_times": {"this_property": ["HSE06 single point with band energies (10 atoms, 100 k-points, bands at 11 k-points, spin-polarised): 2.3 min on 16 vCPUs (AMD EPYC)."]}}